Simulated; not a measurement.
{"formula": "LaPt2Al3", "space_group": "P6/mmm", "property": "electric field gradients and quadrupole couplings", "method": {"name": "r²SCAN", "program": "dft", "known_error": "These runs use's own PAW data, which differ from the ground state's."}, "notes": ["The gradients are for atoms at rest. Vzz is the tensor's principal value of largest size. A coupling is the size of eQVzz/h, for the isotope's tabulated quadrupole moment Q (Stone, IAEA, INDC(NDS)-0833, 2021).", "Spin–orbit coupling is left out, which can move the gradients at and beside Pt. In our tests it moved some heavy elements' by next to nothing, and Bi's in Bi₂Se₃ by over half.", "We haven't compared a gradient at Pt with measurement, so the known error doesn't cover it."], "caution": "Some of these results are doubtful; see the notes after them.", "values": {"sites": {"La": {"Vzz_1e21_V_per_m2": 13.9, "asymmetry": 0.0, "isotope": "139La", "quadrupole_coupling_size_MHz": 69.2, "highest_NQR_line_MHz": 14.8}, "Pt": {"Vzz_1e21_V_per_m2": -12.3, "asymmetry": 0.0, "Vzz_axis": "along c"}, "Al": {"Vzz_1e21_V_per_m2": -2.05, "asymmetry": 0.42, "isotope": "27Al", "quadrupole_coupling_size_MHz": 7.27, "highest_NQR_line_MHz": 2.11}}}, "structure": {"cell": {"a": 5.544, "c": 4.188}, "sites": [["La", "1a", 0, 0, 0], ["Pt", "2c", "1/3", "2/3", 0], ["Al", "3g", 0.5, 0, 0.5]], "relaxed_in": "r²SCAN", "starting_structure": "a calculated one from the Open Quantum Materials Database"}, "ground_state": {"method": "r²SCAN", "program": "dft", "energy_above_hull_meV_per_atom": 76, "magnetic_order": "none"}, "notes_on_the_results": {"notes": ["By Löwdin's projections in the DFT code, Pt's d orbitals hold 9.05 electrons, and dxy + dx²−y² − (dxz + dyz)/2 − dz² is +0.09, with z along the axis of Vzz. These counts move charge from anions to cations, so they compare only between sites with like neighbours, and to about 0.03 electron. A positive imbalance makes Vzz more positive, but uneven p orbitals, which aren't counted, often outweigh it.", "The gradient at Pt is what is left of large parts that cancel.", "At La and Al, a coarser mesh of k-points may change the gradient by up to a quarter, or by 0.04 × 10²¹ V/m² where it is small.", "The remaining notes are on the crystal's structure and ground state.", "Another structure of this formula, one from Alexandria in space group C2/m, lies 56 meV per atom below the crystal."]}, "run_times": {"this_property": ["r²SCAN single point with electric field gradients (6 atoms, 4,500 k-points): 58 s on 4 vCPUs (Intel Xeon).", "r²SCAN single point with electric field gradients on a coarser k-mesh as a check (6 atoms, 2,160 k-points): 16 s on 4 vCPUs (Intel Xeon).", "r²SCAN single point (6 atoms, 972 k-points): 21 s on 4 vCPUs (Intel Xeon).", "Together these used 6.3 vCPU-minutes."]}}